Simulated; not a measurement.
{"material": "amorphous Ge₀.₉Hf₀.₁O₂ on GaN", "family": "amorphous insulators on GaN and silicon carbide", "design": {"channel": "GaN", "host": "Ge", "guest": "Hf", "share": 0.1, "nitrogen": 0}, "what": "one periodic stack of amorphous Ge₀.₉Hf₀.₁O₂ and GaN(0001), with two interfaces", "formula": "Ga120Hf4Ge36H18N120O89", "method": "Quenched from the melt with the learned potential PET-MAD, and partly relaxed in r²SCAN with the channel's inner planes held. The barriers use this stack's line-up, HSE06 edges for the channel, and dielectric-dependent PBE0 edges for the vibrating glass. The channel is two mirrored halves, whose backs are capped with hydrogen and face each other across a gap.", "check_against_measurements": {"summary": "Barriers for holes were compared with 18 photoemission values from three groups, mostly of simple oxides on GaN. A change of insulator within one group's values was 0.63 eV off, against 1.03 eV for predicting no change, but among the metal oxides alone it was hardly better than predicting no change. Barriers for electrons failed the same check (1.6 eV off, no better than no change), and oxynitrides, the interface's own dipole and the other properties are unchecked.", "properties": {"barrier for holes": {"bar": "missed, with an error in a change of 0.63 eV, where 0.5 was allowed and predicting no change gives 1.03", "least_change_taken_as_resolved": "0.65 eV"}}, "failed": {"barrier for electrons": "an error in a change of 1.63 eV, against a bar of 0.50 and 1.60 for predicting no change"}}, "known_limit": "Against 12 measured cases on GaN and SiC, ten of this method's conduction edges were within about 0.8 eV, as often high as low. MgO's was about 3 eV too low, and that of an oxide of Al and Ti 1.5 eV too high. So a change in the barrier for electrons between insulators was no better than predicting none.", "caveats": ["By our own rule, a cell is partly crystallised if its cations' strongest Bragg peak is over half a perfect crystal's. Glassy ones have 0.15 to 0.4 of it, and some lie between.", "The hybrid's gaps of these glasses can miss those of real films by about 2 eV either way. Silica's is 9.9 eV against a measured 8.9 (Afanas'ev and Stesmans, 2000), and MgO's barriers on GaN are 2.3 eV for holes and 0.1 for electrons, against a measured 1.2 and 2.8 (Supardan and colleagues, 2019)."], "quench_ps": 13.8, "partly_crystallised": false, "strongest_bragg_peak_of_the_cations": 0.229, "barriers_ev": {"electrons": 1.028, "holes": 2.572}, "r2scan_gap_at_one_k_point_ev": 2.169, "largest_force_left_ev_angstrom": 0.116, "structure_from_learned_potential": {"lattice_angstrom": [[9.567, 5.524, 0.0], [-9.567, 5.524, 0.0], [0.0, 0.0, 48.227]], "sites_fractional": [["Ga", 0.0047, 0.5054, 0.5831], ["Ga", 0.1725, 0.8359, 0.5827], ["Ga", 0.0043, 0.003, 0.582], ["Ga", 0.1725, 0.3406, 0.5822], ["Ga", 0.3524, 0.6787, 0.5858], ["Ga", 0.3345, 0.1643, 0.581], ["Ga", 0.5017, 0.5006, 0.5812], ["Ga", 0.6731, 0.8378, 0.5819], ["Ga", 0.5056, 0.0098, 0.5803], ["Ga", 0.67, 0.3371, 0.5792], ["Ga", 0.8345, 0.6693, 0.579], ["Ga", 0.8378, 0.1717, 0.5797], ["N", 0.1777, 0.6709, 0.5709], ["N", 0.3341, 0.0008, 0.5676], ["N", 0.1683, 0.1691, 0.5687], ["N", 0.3386, 0.5083, 0.5688], ["N", 0.5104, 0.8445, 0.5684], ["N", 0.4998, 0.3313, 0.5679], ["N", 0.6668, 0.6678, 0.5679], ["N", 0.8407, 0.0036, 0.5683], ["N", 0.673, 0.1736, 0.5662], ["N", 0.8386, 0.5052, 0.5674], ["N", 0.0046, 0.8363, 0.5687], ["N", 0.0068, 0.3407, 0.5689], ["Ga", 0.1692, 0.6673, 0.5295], ["Ga", 0.3333, 0.0001, 0.5277], ["Ga", 0.1665, 0.167, 0.5282], ["Ga", 0.3339, 0.502, 0.5286], ["Ga", 0.5008, 0.8342, 0.5283], ["Ga", 0.4995, 0.3327, 0.5276], ["Ga", 0.666, 0.6666, 0.5277], ["Ga", 0.8342, 0.0, 0.528], ["Ga", 0.667, 0.1671, 0.5269], ["Ga", 0.8345, 0.5003, 0.5275], ["Ga", 0.0014, 0.8343, 0.528], ["Ga", 0.0014, 0.3349, 0.5283], ["N", 0.0, 0.5, 0.5147], ["N", 0.1667, 0.8333, 0.5147], ["N", 0.0, 0.0, 0.5147], ["N", 0.1667, 0.3333, 0.5147], ["N", 0.3333, 0.6667, 0.5147], ["N", 0.3333, 0.1667, 0.5147], ["N", 0.5, 0.5, 0.5147], ["N", 0.6667, 0.8333, 0.5147], ["N", 0.5, 0.0, 0.5147], ["N", 0.6667, 0.3333, 0.5147], ["N", 0.8333, 0.6667, 0.5147], ["N", 0.8333, 0.1667, 0.5147], ["Ga", 0.0, 0.5, 0.4741], ["Ga", 0.1667, 0.8333, 0.4741], ["Ga", 0.0, 0.0, 0.4741], ["Ga", 0.1667, 0.3333, 0.4741], ["Ga", 0.3333, 0.6667, 0.4741], ["Ga", 0.3333, 0.1667, 0.4741], ["Ga", 0.5, 0.5, 0.4741], ["Ga", 0.6667, 0.8333, 0.4741], ["Ga", 0.5, 0.0, 0.4741], ["Ga", 0.6667, 0.3333, 0.4741], ["Ga", 0.8333, 0.6667, 0.4741], ["Ga", 0.8333, 0.1667, 0.4741], ["N", 0.1667, 0.6667, 0.4608], ["N", 0.3333, 1.0, 0.4608], ["N", 0.1667, 0.1667, 0.4608], ["N", 0.3333, 0.5, 0.4608], ["N", 0.5, 0.8333, 0.4608], ["N", 0.5, 0.3333, 0.4608], ["N", 0.6667, 0.6667, 0.4608], ["N", 0.8333, 1.0, 0.4608], ["N", 0.6667, 0.1667, 0.4608], ["N", 0.8333, 0.5, 0.4608], ["N", 0.0, 0.8333, 0.4608], ["N", 1.0, 0.3333, 0.4608], ["Ga", 0.1667, 0.6667, 0.4202], ["Ga", 0.3333, 1.0, 0.4202], ["Ga", 0.1667, 0.1667, 0.4202], ["Ga", 0.3333, 0.5, 0.4202], ["Ga", 0.5, 0.8333, 0.4202], ["Ga", 0.5, 0.3333, 0.4202], ["Ga", 0.6667, 0.6667, 0.4202], ["Ga", 0.8333, 1.0, 0.4202], ["Ga", 0.6667, 0.1667, 0.4202], ["Ga", 0.8333, 0.5, 0.4202], ["Ga", 0.0, 0.8333, 0.4202], ["Ga", 1.0, 0.3333, 0.4202], ["N", 0.0, 0.5, 0.407], ["N", 0.1667, 0.8333, 0.407], ["N", 0.0, 0.0, 0.407], ["N", 0.1667, 0.3333, 0.407], ["N", 0.3333, 0.6667, 0.407], ["N", 0.3333, 0.1667, 0.407], ["N", 0.5, 0.5, 0.407], ["N", 0.6667, 0.8333, 0.407], ["N", 0.5, 0.0, 0.407], ["N", 0.6667, 0.3333, 0.407], ["N", 0.8333, 0.6667, 0.407], ["N", 0.8333, 0.1667, 0.407], ["Ga", 0.0, 0.5, 0.3664], ["Ga", 0.1667, 0.8333, 0.3664], ["Ga", 0.0, 0.0, 0.3664], ["Ga", 0.1667, 0.3333, 0.3664], ["Ga", 0.3333, 0.6667, 0.3664], ["Ga", 0.3333, 0.1667, 0.3664], ["Ga", 0.5, 0.5, 0.3664], ["Ga", 0.6667, 0.8333, 0.3664], ["Ga", 0.5, 0.0, 0.3664], ["Ga", 0.6667, 0.3333, 0.3664], ["Ga", 0.8333, 0.6667, 0.3664], ["Ga", 0.8333, 0.1667, 0.3664], ["N", 0.1667, 0.6667, 0.3531], ["N", 0.3333, 1.0, 0.3531], ["N", 0.1667, 0.1667, 0.3531], ["N", 0.3333, 0.5, 0.3531], ["N", 0.5, 0.8333, 0.3531], ["N", 0.5, 0.3333, 0.3531], ["N", 0.6667, 0.6667, 0.3531], ["N", 0.8333, 1.0, 0.3531], ["N", 0.6667, 0.1667, 0.3531], ["N", 0.8333, 0.5, 0.3531], ["N", 0.0, 0.8333, 0.3531], ["N", 1.0, 0.3333, 0.3531], ["H", 0.3333, 1.0, 0.3319], ["H", 0.1667, 0.1667, 0.3319], ["H", 0.3333, 0.5, 0.3319], ["H", 0.5, 0.8333, 0.3319], ["H", 0.6667, 0.6667, 0.3319], ["H", 0.6667, 0.1667, 0.3319], ["H", 0.8333, 0.5, 0.3319], ["H", 0.0, 0.8333, 0.3319], ["H", 1.0, 0.3333, 0.3319], ["Ga", 0.0016, 0.4912, 0.0014], ["Ga", 0.1675, 0.8276, 0.9994], ["Ga", 0.0042, 0.0018, 0.9986], ["Ga", 0.1802, 0.3374, 0.9963], ["Ga", 0.3318, 0.6662, 0.0029], ["Ga", 0.3432, 0.1686, 0.9987], ["Ga", 0.5081, 0.5045, 0.0032], ["Ga", 0.6684, 0.8317, 0.9994], ["Ga", 0.5025, 0.9954, 0.9999], ["Ga", 0.653, 0.3203, 0.9999], ["Ga", 0.8363, 0.6683, 0.9983], ["Ga", 0.8349, 0.1643, 0.9987], ["N", 0.1644, 0.663, 0.015], ["N", 0.3347, 0.9974, 0.0122], ["N", 0.1749, 0.1686, 0.0116], ["N", 0.3368, 0.5022, 0.0137], ["N", 0.5018, 0.8317, 0.0139], ["N", 0.4993, 0.3344, 0.0155], ["N", 0.6756, 0.6724, 0.0143], ["N", 0.8351, 0.9985, 0.0122], ["N", 0.6672, 0.1628, 0.0134], ["N", 0.8288, 0.4926, 0.0104], ["N", 0.0045, 0.8349, 0.0125], ["N", 0.0056, 0.3243, 0.0127], ["Ga", 0.1664, 0.6669, 0.0546], ["Ga", 0.3333, 0.9998, 0.0531], ["Ga", 0.1683, 0.1675, 0.0525], ["Ga", 0.3327, 0.4992, 0.054], ["Ga", 0.5009, 0.8337, 0.054], ["Ga", 0.4994, 0.3326, 0.0548], ["Ga", 0.6687, 0.6684, 0.054], ["Ga", 0.8338, 0.9999, 0.0529], ["Ga", 0.667, 0.1661, 0.0536], ["Ga", 0.8321, 0.4993, 0.0527], ["Ga", 0.0007, 0.8341, 0.053], ["Ga", 0.0011, 0.331, 0.0532], ["N", 0.0, 0.5, 0.0671], ["N", 0.1667, 0.8333, 0.0671], ["N", 0.0, 0.0, 0.0671], ["N", 0.1667, 0.3333, 0.0671], ["N", 0.3333, 0.6667, 0.0671], ["N", 0.3333, 0.1667, 0.0671], ["N", 0.5, 0.5, 0.0671], ["N", 0.6667, 0.8333, 0.0671], ["N", 0.5, 0.0, 0.0671], ["N", 0.6667, 0.3333, 0.0671], ["N", 0.8333, 0.6667, 0.0671], ["N", 0.8333, 0.1667, 0.0671], ["Ga", 0.0, 0.5, 0.1077], ["Ga", 0.1667, 0.8333, 0.1077], ["Ga", 0.0, 0.0, 0.1077], ["Ga", 0.1667, 0.3333, 0.1077], ["Ga", 0.3333, 0.6667, 0.1077], ["Ga", 0.3333, 0.1667, 0.1077], ["Ga", 0.5, 0.5, 0.1077], ["Ga", 0.6667, 0.8333, 0.1077], ["Ga", 0.5, 0.0, 0.1077], ["Ga", 0.6667, 0.3333, 0.1077], ["Ga", 0.8333, 0.6667, 0.1077], ["Ga", 0.8333, 0.1667, 0.1077], ["N", 0.1667, 0.6667, 0.121], ["N", 0.3333, 1.0, 0.121], ["N", 0.1667, 0.1667, 0.121], ["N", 0.3333, 0.5, 0.121], ["N", 0.5, 0.8333, 0.121], ["N", 0.5, 0.3333, 0.121], ["N", 0.6667, 0.6667, 0.121], ["N", 0.8333, 1.0, 0.121], ["N", 0.6667, 0.1667, 0.121], ["N", 0.8333, 0.5, 0.121], ["N", 0.0, 0.8333, 0.121], ["N", 1.0, 0.3333, 0.121], ["Ga", 0.1667, 0.6667, 0.1616], ["Ga", 0.3333, 1.0, 0.1616], ["Ga", 0.1667, 0.1667, 0.1616], ["Ga", 0.3333, 0.5, 0.1616], ["Ga", 0.5, 0.8333, 0.1616], ["Ga", 0.5, 0.3333, 0.1616], ["Ga", 0.6667, 0.6667, 0.1616], ["Ga", 0.8333, 1.0, 0.1616], ["Ga", 0.6667, 0.1667, 0.1616], ["Ga", 0.8333, 0.5, 0.1616], ["Ga", 0.0, 0.8333, 0.1616], ["Ga", 1.0, 0.3333, 0.1616], ["N", 0.0, 0.5, 0.1748], ["N", 0.1667, 0.8333, 0.1748], ["N", 0.0, 0.0, 0.1748], ["N", 0.1667, 0.3333, 0.1748], ["N", 0.3333, 0.6667, 0.1748], ["N", 0.3333, 0.1667, 0.1748], ["N", 0.5, 0.5, 0.1748], ["N", 0.6667, 0.8333, 0.1748], ["N", 0.5, 0.0, 0.1748], ["N", 0.6667, 0.3333, 0.1748], ["N", 0.8333, 0.6667, 0.1748], ["N", 0.8333, 0.1667, 0.1748], ["Ga", 0.0, 0.5, 0.2154], ["Ga", 0.1667, 0.8333, 0.2154], ["Ga", 0.0, 0.0, 0.2154], ["Ga", 0.1667, 0.3333, 0.2154], ["Ga", 0.3333, 0.6667, 0.2154], ["Ga", 0.3333, 0.1667, 0.2154], ["Ga", 0.5, 0.5, 0.2154], ["Ga", 0.6667, 0.8333, 0.2154], ["Ga", 0.5, 0.0, 0.2154], ["Ga", 0.6667, 0.3333, 0.2154], ["Ga", 0.8333, 0.6667, 0.2154], ["Ga", 0.8333, 0.1667, 0.2154], ["N", 0.1667, 0.6667, 0.2287], ["N", 0.3333, 1.0, 0.2287], ["N", 0.1667, 0.1667, 0.2287], ["N", 0.3333, 0.5, 0.2287], ["N", 0.5, 0.8333, 0.2287], ["N", 0.5, 0.3333, 0.2287], ["N", 0.6667, 0.6667, 0.2287], ["N", 0.8333, 1.0, 0.2287], ["N", 0.6667, 0.1667, 0.2287], ["N", 0.8333, 0.5, 0.2287], ["N", 0.0, 0.8333, 0.2287], ["N", 1.0, 0.3333, 0.2287], ["H", 0.3333, 1.0, 0.2498], ["H", 0.1667, 0.1667, 0.2498], ["H", 0.3333, 0.5, 0.2498], ["H", 0.5, 0.8333, 0.2498], ["H", 0.6667, 0.6667, 0.2498], ["H", 0.6667, 0.1667, 0.2498], ["H", 0.8333, 0.5, 0.2498], ["H", 0.0, 0.8333, 0.2498], ["H", 1.0, 0.3333, 0.2498], ["O", 0.8486, 0.7118, 0.9617], ["O", 0.1951, 0.8653, 0.6203], ["O", 0.0192, 0.6219, 0.7051], ["O", 0.2415, 0.9473, 0.7845], ["O", 0.9904, 0.8154, 0.6625], ["Ge", 0.6429, 0.0513, 0.764], ["O", 0.9972, 0.6094, 0.9255], ["O", 0.9882, 0.5257, 0.6207], ["O", 0.4797, 0.3618, 0.768], ["Ge", 0.7194, 0.5819, 0.7379], ["O", 0.6979, 0.3525, 0.6178], ["O", 0.3283, 0.6806, 0.9635], ["O", 0.3012, 0.6943, 0.718], ["Ge", 0.5786, 0.2433, 0.7316], ["O", 0.6291, 0.998, 0.6566], ["O", 0.2399, 0.0472, 0.6717], ["Ge", 0.9204, 0.7141, 0.9303], ["O", 0.1559, 0.1666, 0.9104], ["O", 0.6163, 0.8695, 0.704], ["O", 0.1806, 0.8864, 0.7233], ["O", 0.4752, 0.9629, 0.9605], ["O", 0.4712, 0.1943, 0.8137], ["O", 0.4556, 0.4541, 0.8197], ["Ge", 0.5053, 0.397, 0.8833], ["O", 0.16, 0.7901, 0.9617], ["Ge", 0.8674, 0.5421, 0.7934], ["O", 0.8061, 0.5332, 0.6679], ["Ge", 0.1109, 0.0392, 0.9359], ["O", 0.7867, 0.1576, 0.9621], ["O", 0.5126, 0.0773, 0.6154], ["O", 0.0333, 0.3405, 0.7368], ["O", 0.7416, 0.7901, 0.6668], ["O", 0.7086, 0.4638, 0.8112], ["Ge", 0.0503, 0.1388, 0.8193], ["O", 0.4477, 0.0793, 0.9105], ["O", 0.6407, 0.1466, 0.7135], ["O", 0.4251, 0.6168, 0.6757], ["O", 0.4093, 0.9382, 0.6913], ["O", 0.4751, 0.83, 0.9101], ["Ge", 0.7992, 0.4585, 0.8976], ["O", 0.0236, 0.0795, 0.7211], ["O", 0.7128, 0.087, 0.9037], ["O", 0.5168, 0.2253, 0.97], ["O", 0.0035, 0.6956, 0.8088], ["O", 0.6429, 0.8339, 0.9614], ["Ge", 0.5307, 0.3656, 0.803], ["O", 0.934, 0.4331, 0.7883], ["Ge", 0.1409, 0.6343, 0.9477], ["Ge", 0.0336, 0.2356, 0.7098], ["Ge", 0.161, 0.7192, 0.7272], ["O", 0.6661, 0.4191, 0.7219], ["O", 0.3357, 0.3963, 0.7217], ["Ge", 0.7591, 0.8883, 0.7949], ["O", 0.2091, 0.1539, 0.8099], ["O", 0.1939, 0.3434, 0.6198], ["Ge", 0.3091, 0.0141, 0.7014], ["O", 0.4452, 0.6976, 0.8468], ["Ge", 0.1689, 0.7708, 0.793], ["O", 0.6472, 0.3762, 0.8755], ["Ge", 0.4321, 0.0855, 0.9466], ["Ge", 0.4615, 0.8546, 0.7165], ["Ge", 0.8098, 0.2165, 0.9291], ["Ge", 0.918, 0.6807, 0.6876], ["Hf", 0.5614, 0.7833, 0.6525], ["O", 0.0314, 0.8824, 0.9172], ["O", 0.4814, 0.9166, 0.7505], ["Ge", 0.334, 0.8425, 0.8464], ["O", 0.6692, 0.7248, 0.8121], ["Ge", 0.0617, 0.4375, 0.8981], ["O", 0.581, 0.6135, 0.7439], ["Ge", 0.4879, 0.7767, 0.9451], ["Ge", 0.7138, 0.1222, 0.684], ["Ge", 0.3239, 0.4474, 0.6878], ["Hf", 0.3717, 0.6355, 0.8862], ["Ge", 0.5369, 0.6191, 0.835], ["O", 0.5032, 0.9694, 0.8599], ["O", 0.0056, 0.0429, 0.9616], ["O", 0.8277, 0.6599, 0.6185], ["O", 0.5292, 0.5634, 0.872], ["O", 0.6208, 0.201, 0.7647], ["O", 0.0539, 0.4798, 0.9662], ["O", 0.9092, 0.9721, 0.8152], ["O", 0.2956, 0.1581, 0.6205], ["O", 0.0524, 0.1637, 0.8554], ["O", 0.2591, 0.9521, 0.8423], ["O", 0.7158, 0.8325, 0.6188], ["Ge", 0.3372, 0.3359, 0.6323], ["O", 0.365, 0.3405, 0.6675], ["O", 0.4037, 0.1669, 0.7207], ["O", 0.0439, 0.262, 0.7986], ["O", 0.7996, 0.8548, 0.7618], ["O", 0.2553, 0.3534, 0.9603], ["O", 0.2584, 0.7199, 0.8725], ["O", 0.5522, 0.517, 0.9668], ["O", 0.4938, 0.4633, 0.6181], ["O", 0.2685, 0.0739, 0.9544], ["O", 0.7851, 0.0722, 0.7449], ["O", 0.9806, 0.2832, 0.9165], ["Hf", 0.8178, 0.9379, 0.7245], ["O", 0.9375, 0.4546, 0.8784], ["Ge", 0.4161, 0.4549, 0.9441], ["O", 0.7309, 0.2587, 0.6627], ["Ge", 0.1743, 0.9864, 0.6386], ["O", 0.1387, 0.3562, 0.6845], ["O", 0.6655, 0.9809, 0.7953], ["O", 0.4522, 0.6122, 0.9252], ["O", 0.868, 0.1221, 0.6919], ["O", 0.2944, 0.7587, 0.8133], ["Ge", 0.6745, 0.1659, 0.6313], ["Ge", 0.5379, 0.0026, 0.895], ["Ge", 0.4164, 0.4691, 0.7531], ["O", 0.8428, 0.6092, 0.7624], ["O", 0.1992, 0.5765, 0.9168], ["O", 0.1415, 0.6645, 0.7626], ["O", 0.8241, 0.7176, 0.7134], ["O", 0.008, 0.97, 0.6232], ["O", 0.3506, 0.2754, 0.8657], ["O", 0.8178, 0.1669, 0.6167], ["Ge", 0.8507, 0.8151, 0.6388], ["O", 0.434, 0.7233, 0.6203], ["O", 0.3027, 0.4996, 0.7721], ["Hf", 0.0919, 0.416, 0.7735], ["O", 0.7544, 0.3403, 0.9255], ["Ge", 0.8345, 0.5073, 0.6336], ["Ge", 0.1892, 0.244, 0.8785], ["Ge", 0.2956, 0.0614, 0.8135], ["O", 0.4483, 0.365, 0.9176], ["O", 0.7918, 0.6113, 0.9046], ["O", 0.203, 0.4197, 0.8806]]}, "structure_after_r2scan": {"lattice_angstrom": [[9.567, 5.524, 0.0], [-9.567, 5.524, 0.0], [0.0, 0.0, 48.227]], "sites_fractional": [["Ga", 0.0022, 0.5027, 0.5831], ["Ga", 0.1693, 0.8328, 0.5827], ["Ga", 0.0006, 0.9988, 0.5824], ["Ga", 0.1685, 0.3363, 0.582], ["Ga", 0.3461, 0.6722, 0.5847], ["Ga", 0.3314, 0.1615, 0.581], ["Ga", 0.4978, 0.4975, 0.5817], ["Ga", 0.6696, 0.8344, 0.5821], ["Ga", 0.5018, 0.0056, 0.5805], ["Ga", 0.6677, 0.3351, 0.5785], ["Ga", 0.8314, 0.6665, 0.5788], ["Ga", 0.8343, 0.1678, 0.5807], ["N", 0.1737, 0.6679, 0.5707], ["N", 0.3313, 0.9982, 0.5677], ["N", 0.1649, 0.1651, 0.5688], ["N", 0.3349, 0.5029, 0.5685], ["N", 0.507, 0.8407, 0.5687], ["N", 0.4972, 0.3292, 0.5681], ["N", 0.6634, 0.6643, 0.5681], ["N", 0.8378, 0.001, 0.5688], ["N", 0.67, 0.1704, 0.5665], ["N", 0.8363, 0.5027, 0.5675], ["N", 0.0015, 0.8335, 0.5688], ["N", 0.0024, 0.3368, 0.5692], ["Ga", 0.1685, 0.6669, 0.5292], ["Ga", 0.333, 0.9998, 0.5277], ["Ga", 0.166, 0.1665, 0.5282], ["Ga", 0.3335, 0.501, 0.5284], ["Ga", 0.5007, 0.834, 0.5283], ["Ga", 0.4991, 0.3328, 0.5276], ["Ga", 0.6653, 0.6662, 0.5277], ["Ga", 0.834, 0.0, 0.5281], ["Ga", 0.6669, 0.1666, 0.527], ["Ga", 0.8345, 0.5003, 0.5273], ["Ga", 0.0011, 0.8342, 0.528], ["Ga", 0.0007, 0.3343, 0.5284], ["N", 0.0, 0.5, 0.5147], ["N", 0.1667, 0.8333, 0.5147], ["N", 0.0, 0.0, 0.5147], ["N", 0.1667, 0.3333, 0.5147], ["N", 0.3333, 0.6667, 0.5147], ["N", 0.3333, 0.1667, 0.5147], ["N", 0.5, 0.5, 0.5147], ["N", 0.6667, 0.8333, 0.5147], ["N", 0.5, 0.0, 0.5147], ["N", 0.6667, 0.3333, 0.5147], ["N", 0.8333, 0.6667, 0.5147], ["N", 0.8333, 0.1667, 0.5147], ["Ga", 0.0, 0.5, 0.4741], ["Ga", 0.1667, 0.8333, 0.4741], ["Ga", 0.0, 0.0, 0.4741], ["Ga", 0.1667, 0.3333, 0.4741], ["Ga", 0.3333, 0.6667, 0.4741], ["Ga", 0.3333, 0.1667, 0.4741], ["Ga", 0.5, 0.5, 0.4741], ["Ga", 0.6667, 0.8333, 0.4741], ["Ga", 0.5, 0.0, 0.4741], ["Ga", 0.6667, 0.3333, 0.4741], ["Ga", 0.8333, 0.6667, 0.4741], ["Ga", 0.8333, 0.1667, 0.4741], ["N", 0.1667, 0.6667, 0.4608], ["N", 0.3333, 1.0, 0.4608], ["N", 0.1667, 0.1667, 0.4608], ["N", 0.3333, 0.5, 0.4608], ["N", 0.5, 0.8333, 0.4608], ["N", 0.5, 0.3333, 0.4608], ["N", 0.6667, 0.6667, 0.4608], ["N", 0.8333, 1.0, 0.4608], ["N", 0.6667, 0.1667, 0.4608], ["N", 0.8333, 0.5, 0.4608], ["N", 0.0, 0.8333, 0.4608], ["N", 1.0, 0.3333, 0.4608], ["Ga", 0.1667, 0.6667, 0.4202], ["Ga", 0.3333, 1.0, 0.4202], ["Ga", 0.1667, 0.1667, 0.4202], ["Ga", 0.3333, 0.5, 0.4202], ["Ga", 0.5, 0.8333, 0.4202], ["Ga", 0.5, 0.3333, 0.4202], ["Ga", 0.6667, 0.6667, 0.4202], ["Ga", 0.8333, 1.0, 0.4202], ["Ga", 0.6667, 0.1667, 0.4202], ["Ga", 0.8333, 0.5, 0.4202], ["Ga", 0.0, 0.8333, 0.4202], ["Ga", 1.0, 0.3333, 0.4202], ["N", 0.0, 0.5, 0.407], ["N", 0.1667, 0.8333, 0.407], ["N", 0.0, 0.0, 0.407], ["N", 0.1667, 0.3333, 0.407], ["N", 0.3333, 0.6667, 0.407], ["N", 0.3333, 0.1667, 0.407], ["N", 0.5, 0.5, 0.407], ["N", 0.6667, 0.8333, 0.407], ["N", 0.5, 0.0, 0.407], ["N", 0.6667, 0.3333, 0.407], ["N", 0.8333, 0.6667, 0.407], ["N", 0.8333, 0.1667, 0.407], ["Ga", 0.0, 0.5, 0.3664], ["Ga", 0.1667, 0.8333, 0.3664], ["Ga", 0.0, 0.0, 0.3664], ["Ga", 0.1667, 0.3333, 0.3664], ["Ga", 0.3333, 0.6667, 0.3664], ["Ga", 0.3333, 0.1667, 0.3664], ["Ga", 0.5, 0.5, 0.3664], ["Ga", 0.6667, 0.8333, 0.3664], ["Ga", 0.5, 0.0, 0.3664], ["Ga", 0.6667, 0.3333, 0.3664], ["Ga", 0.8333, 0.6667, 0.3664], ["Ga", 0.8333, 0.1667, 0.3664], ["N", 0.1667, 0.6667, 0.3531], ["N", 0.3333, 1.0, 0.3531], ["N", 0.1667, 0.1667, 0.3531], ["N", 0.3333, 0.5, 0.3531], ["N", 0.5, 0.8333, 0.3531], ["N", 0.5, 0.3333, 0.3531], ["N", 0.6667, 0.6667, 0.3531], ["N", 0.8333, 1.0, 0.3531], ["N", 0.6667, 0.1667, 0.3531], ["N", 0.8333, 0.5, 0.3531], ["N", 0.0, 0.8333, 0.3531], ["N", 1.0, 0.3333, 0.3531], ["H", 0.3333, 1.0, 0.3319], ["H", 0.1667, 0.1667, 0.3319], ["H", 0.3333, 0.5, 0.3319], ["H", 0.5, 0.8333, 0.3319], ["H", 0.6667, 0.6667, 0.3319], ["H", 0.6667, 0.1667, 0.3319], ["H", 0.8333, 0.5, 0.3319], ["H", 0.0, 0.8333, 0.3319], ["H", 1.0, 0.3333, 0.3319], ["Ga", 0.9961, 0.4915, 0.002], ["Ga", 0.1628, 0.8278, 0.9999], ["Ga", 0.9997, 0.002, 0.9992], ["Ga", 0.1749, 0.3362, 0.9973], ["Ga", 0.3271, 0.6659, 0.0031], ["Ga", 0.3409, 0.1696, 1.0], ["Ga", 0.5041, 0.5047, 0.0034], ["Ga", 0.6638, 0.8319, 0.9992], ["Ga", 0.4977, 0.9958, 0.9997], ["Ga", 0.6482, 0.3203, 0.0003], ["Ga", 0.8322, 0.6681, 0.9986], ["Ga", 0.8302, 0.1649, 0.9985], ["N", 0.1603, 0.6628, 0.0151], ["N", 0.3307, 0.9967, 0.0126], ["N", 0.1715, 0.1682, 0.012], ["N", 0.3332, 0.5023, 0.014], ["N", 0.4976, 0.8322, 0.0138], ["N", 0.497, 0.3359, 0.016], ["N", 0.6716, 0.6728, 0.0141], ["N", 0.8303, 0.999, 0.0123], ["N", 0.6626, 0.1628, 0.0134], ["N", 0.8241, 0.4927, 0.011], ["N", 0.0, 0.8347, 0.0127], ["N", 0.0014, 0.3247, 0.0126], ["Ga", 0.1659, 0.6668, 0.0547], ["Ga", 0.3329, 0.9995, 0.0534], ["Ga", 0.1677, 0.1674, 0.0529], ["Ga", 0.3324, 0.4994, 0.0541], ["Ga", 0.5005, 0.8339, 0.054], ["Ga", 0.4996, 0.3332, 0.0552], ["Ga", 0.6683, 0.6686, 0.054], ["Ga", 0.8328, 1.0, 0.053], ["Ga", 0.6664, 0.166, 0.0537], ["Ga", 0.8313, 0.4992, 0.0529], ["Ga", 0.0001, 0.834, 0.0532], ["Ga", 0.0006, 0.331, 0.0532], ["N", 0.0, 0.5, 0.0671], ["N", 0.1667, 0.8333, 0.0671], ["N", 0.0, 0.0, 0.0671], ["N", 0.1667, 0.3333, 0.0671], ["N", 0.3333, 0.6667, 0.0671], ["N", 0.3333, 0.1667, 0.0671], ["N", 0.5, 0.5, 0.0671], ["N", 0.6667, 0.8333, 0.0671], ["N", 0.5, 0.0, 0.0671], ["N", 0.6667, 0.3333, 0.0671], ["N", 0.8333, 0.6667, 0.0671], ["N", 0.8333, 0.1667, 0.0671], ["Ga", 0.0, 0.5, 0.1077], ["Ga", 0.1667, 0.8333, 0.1077], ["Ga", 0.0, 0.0, 0.1077], ["Ga", 0.1667, 0.3333, 0.1077], ["Ga", 0.3333, 0.6667, 0.1077], ["Ga", 0.3333, 0.1667, 0.1077], ["Ga", 0.5, 0.5, 0.1077], ["Ga", 0.6667, 0.8333, 0.1077], ["Ga", 0.5, 0.0, 0.1077], ["Ga", 0.6667, 0.3333, 0.1077], ["Ga", 0.8333, 0.6667, 0.1077], ["Ga", 0.8333, 0.1667, 0.1077], ["N", 0.1667, 0.6667, 0.121], ["N", 0.3333, 1.0, 0.121], ["N", 0.1667, 0.1667, 0.121], ["N", 0.3333, 0.5, 0.121], ["N", 0.5, 0.8333, 0.121], ["N", 0.5, 0.3333, 0.121], ["N", 0.6667, 0.6667, 0.121], ["N", 0.8333, 1.0, 0.121], ["N", 0.6667, 0.1667, 0.121], ["N", 0.8333, 0.5, 0.121], ["N", 0.0, 0.8333, 0.121], ["N", 1.0, 0.3333, 0.121], ["Ga", 0.1667, 0.6667, 0.1616], ["Ga", 0.3333, 1.0, 0.1616], ["Ga", 0.1667, 0.1667, 0.1616], ["Ga", 0.3333, 0.5, 0.1616], ["Ga", 0.5, 0.8333, 0.1616], ["Ga", 0.5, 0.3333, 0.1616], ["Ga", 0.6667, 0.6667, 0.1616], ["Ga", 0.8333, 1.0, 0.1616], ["Ga", 0.6667, 0.1667, 0.1616], ["Ga", 0.8333, 0.5, 0.1616], ["Ga", 0.0, 0.8333, 0.1616], ["Ga", 1.0, 0.3333, 0.1616], ["N", 0.0, 0.5, 0.1748], ["N", 0.1667, 0.8333, 0.1748], ["N", 0.0, 0.0, 0.1748], ["N", 0.1667, 0.3333, 0.1748], ["N", 0.3333, 0.6667, 0.1748], ["N", 0.3333, 0.1667, 0.1748], ["N", 0.5, 0.5, 0.1748], ["N", 0.6667, 0.8333, 0.1748], ["N", 0.5, 0.0, 0.1748], ["N", 0.6667, 0.3333, 0.1748], ["N", 0.8333, 0.6667, 0.1748], ["N", 0.8333, 0.1667, 0.1748], ["Ga", 0.0, 0.5, 0.2154], ["Ga", 0.1667, 0.8333, 0.2154], ["Ga", 0.0, 0.0, 0.2154], ["Ga", 0.1667, 0.3333, 0.2154], ["Ga", 0.3333, 0.6667, 0.2154], ["Ga", 0.3333, 0.1667, 0.2154], ["Ga", 0.5, 0.5, 0.2154], ["Ga", 0.6667, 0.8333, 0.2154], ["Ga", 0.5, 0.0, 0.2154], ["Ga", 0.6667, 0.3333, 0.2154], ["Ga", 0.8333, 0.6667, 0.2154], ["Ga", 0.8333, 0.1667, 0.2154], ["N", 0.1667, 0.6667, 0.2287], ["N", 0.3333, 1.0, 0.2287], ["N", 0.1667, 0.1667, 0.2287], ["N", 0.3333, 0.5, 0.2287], ["N", 0.5, 0.8333, 0.2287], ["N", 0.5, 0.3333, 0.2287], ["N", 0.6667, 0.6667, 0.2287], ["N", 0.8333, 1.0, 0.2287], ["N", 0.6667, 0.1667, 0.2287], ["N", 0.8333, 0.5, 0.2287], ["N", 0.0, 0.8333, 0.2287], ["N", 1.0, 0.3333, 0.2287], ["H", 0.3333, 1.0, 0.2498], ["H", 0.1667, 0.1667, 0.2498], ["H", 0.3333, 0.5, 0.2498], ["H", 0.5, 0.8333, 0.2498], ["H", 0.6667, 0.6667, 0.2498], ["H", 0.6667, 0.1667, 0.2498], ["H", 0.8333, 0.5, 0.2498], ["H", 0.0, 0.8333, 0.2498], ["H", 1.0, 0.3333, 0.2498], ["O", 0.8362, 0.703, 0.9618], ["O", 0.184, 0.8573, 0.6206], ["O", 0.9865, 0.6048, 0.7078], ["O", 0.1992, 0.9325, 0.7868], ["O", 0.9656, 0.7998, 0.6644], ["Ge", 0.6094, 0.029, 0.7662], ["O", 0.9922, 0.6178, 0.9241], ["O", 0.9834, 0.5197, 0.6209], ["O", 0.4415, 0.3385, 0.7694], ["Ge", 0.6869, 0.5601, 0.7392], ["O", 0.6941, 0.3488, 0.6179], ["O", 0.3151, 0.6788, 0.9639], ["O", 0.2683, 0.6716, 0.7204], ["Ge", 0.5534, 0.2209, 0.7323], ["O", 0.5998, 0.9569, 0.6593], ["O", 0.2223, 0.0317, 0.6719], ["Ge", 0.9038, 0.7104, 0.9297], ["O", 0.1267, 0.1655, 0.9113], ["O", 0.5902, 0.8424, 0.7092], ["O", 0.1543, 0.8711, 0.7239], ["O", 0.4632, 0.9604, 0.9601], ["O", 0.4363, 0.1777, 0.8154], ["O", 0.4243, 0.4408, 0.8204], ["Ge", 0.4741, 0.3839, 0.8841], ["O", 0.1509, 0.7923, 0.9621], ["Ge", 0.8334, 0.5233, 0.7947], ["O", 0.7928, 0.5141, 0.668], ["Ge", 0.0908, 0.0354, 0.9358], ["O", 0.7738, 0.1584, 0.9624], ["O", 0.5053, 0.0674, 0.616], ["O", 0.0008, 0.3224, 0.737], ["O", 0.7079, 0.7458, 0.6658], ["O", 0.6741, 0.4423, 0.8123], ["Ge", 0.0168, 0.1279, 0.8208], ["O", 0.4292, 0.0756, 0.9106], ["O", 0.6173, 0.125, 0.7149], ["O", 0.3926, 0.5979, 0.6772], ["O", 0.3844, 0.9147, 0.6931], ["O", 0.4576, 0.8269, 0.9103], ["Ge", 0.7702, 0.4494, 0.8972], ["O", 0.9951, 0.0627, 0.7238], ["O", 0.6927, 0.0847, 0.9039], ["O", 0.4982, 0.2161, 0.9709], ["O", 0.9685, 0.6741, 0.811], ["O", 0.6299, 0.831, 0.9615], ["Ge", 0.4961, 0.3481, 0.8042], ["O", 0.8998, 0.4152, 0.7887], ["Ge", 0.127, 0.6354, 0.9479], ["Ge", 0.0006, 0.2136, 0.7107], ["Ge", 0.1314, 0.7033, 0.7289], ["O", 0.6398, 0.3981, 0.7237], ["O", 0.3058, 0.3753, 0.7223], ["Ge", 0.7279, 0.8701, 0.7975], ["O", 0.1776, 0.1447, 0.8128], ["O", 0.1833, 0.3353, 0.6198], ["Ge", 0.2863, 0.9945, 0.702], ["O", 0.4138, 0.6842, 0.8474], ["Ge", 0.1335, 0.7565, 0.7949], ["O", 0.6172, 0.3654, 0.8758], ["Ge", 0.412, 0.0793, 0.9467], ["Ge", 0.4321, 0.8284, 0.7188], ["Ge", 0.7901, 0.2149, 0.9293], ["Ge", 0.888, 0.6632, 0.689], ["Hf", 0.5362, 0.7539, 0.6523], ["O", 0.006, 0.8804, 0.9166], ["O", 0.4483, 0.8963, 0.7523], ["Ge", 0.3049, 0.8341, 0.848], ["O", 0.6473, 0.7108, 0.8159], ["Ge", 0.0391, 0.4407, 0.8981], ["O", 0.5486, 0.5907, 0.7458], ["Ge", 0.4743, 0.777, 0.9454], ["Ge", 0.6773, 0.0883, 0.6845], ["Ge", 0.2928, 0.4266, 0.6885], ["Hf", 0.3493, 0.6296, 0.8875], ["Ge", 0.5051, 0.6042, 0.8364], ["O", 0.4773, 0.9613, 0.8601], ["O", 0.9905, 0.0387, 0.9625], ["O", 0.8203, 0.6527, 0.6184], ["O", 0.5005, 0.5513, 0.873], ["O", 0.5884, 0.1792, 0.766], ["O", 0.0304, 0.4809, 0.9658], ["O", 0.879, 0.9599, 0.8173], ["O", 0.2886, 0.152, 0.6208], ["O", 0.0189, 0.1598, 0.8565], ["O", 0.2267, 0.941, 0.8446], ["O", 0.7068, 0.8266, 0.6192], ["Ge", 0.3264, 0.3291, 0.6327], ["O", 0.3445, 0.3276, 0.6681], ["O", 0.3797, 0.1477, 0.7211], ["O", 0.0098, 0.2473, 0.7992], ["O", 0.7681, 0.8324, 0.7649], ["O", 0.2384, 0.3543, 0.9607], ["O", 0.2339, 0.7143, 0.8745], ["O", 0.5374, 0.5106, 0.9667], ["O", 0.4844, 0.4573, 0.619], ["O", 0.2492, 0.0689, 0.9533], ["O", 0.7572, 0.054, 0.7486], ["O", 0.9596, 0.2852, 0.9162], ["Hf", 0.7893, 0.9201, 0.7282], ["O", 0.911, 0.4504, 0.8781], ["Ge", 0.3993, 0.4527, 0.9446], ["O", 0.6969, 0.2293, 0.6644], ["Ge", 0.1656, 0.9816, 0.6381], ["O", 0.1081, 0.3299, 0.685], ["O", 0.6283, 0.9563, 0.7976], ["O", 0.4369, 0.6099, 0.9256], ["O", 0.8351, 0.0967, 0.6937], ["O", 0.2623, 0.7497, 0.815], ["Ge", 0.6678, 0.1731, 0.6303], ["Ge", 0.518, 0.9983, 0.895], ["Ge", 0.3821, 0.4472, 0.7541], ["O", 0.8105, 0.5936, 0.7641], ["O", 0.1822, 0.5691, 0.9178], ["O", 0.1103, 0.6521, 0.7645], ["O", 0.7908, 0.6961, 0.7147], ["O", 0.9974, 0.9603, 0.6241], ["O", 0.3182, 0.2641, 0.8669], ["O", 0.8079, 0.1611, 0.6179], ["Ge", 0.8341, 0.8019, 0.6397], ["O", 0.4159, 0.702, 0.6197], ["O", 0.2682, 0.48, 0.7725], ["Hf", 0.0576, 0.3989, 0.7736], ["O", 0.7336, 0.3384, 0.9261], ["Ge", 0.8321, 0.5068, 0.6336], ["Ge", 0.1581, 0.2399, 0.8792], ["Ge", 0.2597, 0.0478, 0.8156], ["O", 0.425, 0.356, 0.9186], ["O", 0.7706, 0.6043, 0.9051], ["O", 0.1769, 0.4166, 0.8804]]}, "definitions": "The barrier for holes is the channel's valence edge less the insulator's, and that for electrons is the insulator's conduction edge less the channel's. By our own rule, the glass's valence edge passes over one filled level for every 20 anions, which in oxides usually puts it 0.2 to 0.7 eV under the highest, and with nitrogen can put it further. Its conduction edge passes over up to as many empty levels that are spread over fewer than ten atoms.", "run_times": ["r²SCAN and HSE06 on the channel's crystal (4 atoms): 11 s on 16 vCPUs (Intel Xeon).", "melt, quench and vibrations of the glass with PET-MAD, 6 runs (114 atoms): 2,131 to 3,121 s each on 4 vCPUs (AMD EPYC).", "r²SCAN relaxation of the glass in the DFT code, 6 runs (114 atoms): 159 to 600 s each on 16 vCPUs (AMD EPYC, Intel Xeon).", "levels of the glass in the DFT code, once with HSE06 and twice with dielectric-dependent PBE0, 6 runs (114 atoms): 840 to 1,752 s each on 16 vCPUs (Intel Xeon).", "melt and quench of the insulator on the channel with PET-MAD, 10 runs (297 atoms): 1,336 to 2,138 s each on 16 vCPUs (AMD EPYC).", "r²SCAN relaxation of the stack in the DFT code, 10 runs (387 atoms): 383 to 816 s each on 16 vCPUs (AMD EPYC, Intel Xeon)."]}